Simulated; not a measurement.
{"formula": "C9H10N2O4", "space_group": "P-1", "property": "band gap", "method": {"name": "HSE06, without phonons or spin–orbit coupling, but for the values that name the coupling", "program": "dft", "known_error": ""}, "notes": ["Coordinates of k are in the reciprocal axes of the conventional cell."], "structure": {"cell": {"a": 3.845, "b": 8.389, "c": 13.551, "alpha": 89.21, "beta": 86.44, "gamma": 81.41}, "sites": [["C", "2i", 0.0038, 0.4584, 0.1644], ["C", "2i", 0.0344, 0.3647, 0.6946], ["C", "2i", 0.0991, 0.5148, 0.7336], ["C", "2i", 0.1041, 0.7495, 0.2461], ["C", "2i", 0.1434, 0.5719, 0.1075], ["C", "2i", 0.1899, 0.7214, 0.1465], ["C", "2i", 0.2902, 0.7822, 0.72], ["C", "2i", 0.3271, 0.8416, 0.0822], ["C", "2i", 0.435, 0.8846, 0.6392], ["H", "2i", 0.034, 0.6538, 0.8688], ["H", "2i", 0.0392, 0.8437, 0.7528], ["H", "2i", 0.1401, 0.8614, 0.2797], ["H", "2i", 0.2203, 0.5479, 0.0303], ["H", "2i", 0.2505, 0.9124, 0.5813], ["H", "2i", 0.3167, 0.6017, 0.6087], ["H", "2i", 0.3176, 0.176, 0.3951], ["H", "2i", 0.4698, 0.7611, 0.7801], ["H", "2i", 0.4608, 0.0538, 0.0762], ["H", "2i", 0.4814, 0.9981, 0.6705], ["O", "2i", 0.0194, 0.789, 0.4411], ["O", "2i", 0.2889, 0.4064, 0.5403], ["O", "2i", 0.3682, 0.9761, 0.126], ["O", "2i", 0.3977, 0.8176, 0.9925], ["N", "2i", 0.1052, 0.3244, 0.5919], ["N", "2i", 0.239, 0.6273, 0.6803]], "relaxed_in": "r²SCAN+rVV10", "starting_structure": "a measured one from the Crystallography Open Database"}, "values": {"band_gap_eV": 2.99, "gap_type": "direct", "valence_top_at": "zone-boundary point k = (0.5, 0.5, 0.5)", "conduction_bottom_at": "zone-boundary point k = (0.5, 0.5, 0.5)", "least_direct_gap_eV": 2.99, "band_gap_with_spin_orbit_eV": 2.99}, "ground_state": {"method": "r²SCAN+rVV10", "program": "dft", "energy_above_hull_meV_per_atom": 300, "band_gap_eV": 2.24, "magnetic_order": "none"}, "notes_on_the_results": {"notes": ["The valence bands are as high at a point near k = (0.44, 0.19, 0.22), to within 0.01 eV.", "Spin–orbit coupling doesn't change the gap in r²SCAN on this structure, and so is taken not to change HSE06's.", "The remaining notes are on the crystal's structure and ground state.", "Its volume ends 5% smaller than in the measured structure from which it began. The calculation leaves out thermal and zero-point expansion."]}, "run_times": {"this_property": ["HSE06 single point with band energies (50 atoms, 24 k-points, bands at 5 k-points): 22 s on 32 vCPUs (Intel Xeon).", "r²SCAN single point, 2 runs (50 atoms): 8 s (24 k-points) and 21 s (96 k-points) on 16 vCPUs (Intel Xeon).", "r²SCAN single point with band energies, 3 runs (50 atoms, 24 k-points): from 11 s (bands at 15 k-points) to 35 s (bands at 103 k-points) on 16 vCPUs (Intel Xeon), summing to 64 s.", "r²SCAN+SOC single point with band energies (50 atoms, 24 k-points, with a search for the band edges over many further k-points): 34 s on 16 vCPUs (Intel Xeon).", "Together these used 46 vCPU-minutes.", "Of these, the runs added for a study of the band edges with spin–orbit coupling (methods run: r²SCAN, r²SCAN+SOC) used 34 vCPU-minutes.", "A calculation may also rest on runs that weren't added for it."]}}